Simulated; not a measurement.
{"formula": "CaAs", "space_group": "P-62m", "property": "effective masses", "method": {"name": "r²SCAN+rVV10 without spin–orbit coupling or phonons, as the bare bands' conductivity masses, averaged over each edge's carriers at 300 K", "program": "The DFT code and BoltzTraP2 26.3.1", "known_error": "Our tests don't cover masses that fail their checks, or that are from a gap under 0.1 eV."}, "notes": ["Carrier masses, by BoltzTraP2 on the DFT code's bands in r²SCAN+rVV10 without spin–orbit coupling, whose gap is 0.07 eV. They are averaged over the carriers in all of a band edge's valleys at 300 K, with one relaxation time. The figures in these notes are only a guide, and aren't given as values."], "caution": "Some of these results are doubtful; see the notes after them.", "values": {"electron_mass_mₑ": null, "hole_mass_mₑ": null}, "structure": {"cell": {"a": 7.831, "c": 5.884}, "sites": [["Ca", "3f", 0.3156, 0, 0], ["Ca", "3g", 0.6497, 0, 0.5], ["As", "2e", 0, 0, 0.2878], ["As", "4h", "1/3", "2/3", 0.2172]], "relaxed_in": "r²SCAN+rVV10", "starting_structure": "a measured one from the Crystallography Open Database"}, "ground_state": {"method": "r²SCAN+rVV10", "program": "dft", "energy_above_hull_meV_per_atom": 0, "magnetic_order": "none"}, "notes_on_the_results": {"notes": ["Electrons, whose edge lies at A: 2.55 mₑ in the ab plane and 0.070 along c, with a harmonic mean of 0.20. Their density-of-states mass, with all bands and valleys, is 0.67 mₑ. At the edge's own wavevector, the next band lies 0.39 eV higher. Among the states within 0.1 eV of the edge, that vertical distance falls to about 0.30 eV.", "Holes, whose edge lies at Γ: 0.61 mₑ in the ab plane and 0.39 along c, with a harmonic mean of 0.52. Their density-of-states mass, with all bands and valleys, is 0.81 mₑ. Two bands meet at the edge.", "With a gap under 0.1 eV the masses are unsure, since a slight error in the levels could close it, or change a light mass greatly.", "The remaining notes are on the crystal's structure and ground state.", "Learned potentials relaxed some other structures of this formula and put them higher, and DFT didn't calculate them, so one may still be lower.", "In r²SCAN+rVV10, a gap as narrow as this crystal's is often half the real one, or less."]}, "run_times": {"this_property": ["r²SCAN+rVV10 single point with band energies (12 atoms, 96 k-points, bands at 24 k-points): 19 s on 4 vCPUs (AMD EPYC).", "r²SCAN+rVV10 single point with band energies, 5 runs (12 atoms, 96 k-points): from 17 s (bands at 123 k-points) to 95 s (bands at 320 k-points) on 16 vCPUs, summing to 4.8 min.", "BoltzTraP2, band interpolation and Boltzmann transport (12 atoms, 5 bands, 535 irreducible k-points): 14 s on 4 vCPUs (Intel Xeon).", "Together these used 80 vCPU-minutes."]}}